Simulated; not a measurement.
{"formula": "Rb2HgSnTe4", "space_group": "I-42m", "property": "phonon spectrum", "method": {"name": "harmonic phonons by finite displacements in r²SCAN+rVV10", "program": "The DFT code for the forces and phonopy 4.13 for the dynamical matrices, with our own scripts for the force constants, their interpolation and the sums", "known_error": "In our tests of r²SCAN on insulators without moments, the highest optical frequency at Γ, without any longitudinal shift, was typically 1.3% from the measured one (91 crystals) and the entropy at 298 K 1.2% (62), with nine in ten within about 6 and 4%, but one soft polar mode was 30% too low. Those tests had phonopy's usual interpolation, and not this one, which hasn't been tested against measurement. It's least sure for the softest sound waves, which it can make too stiff or too soft, and so for the displacements, above all in layers, chains or molecules."}, "notes": ["The force constants are from frozen waves at 4 distinct wavevectors, on a superlattice that is at least 14 Å across.", "The LO–TO splitting is from Born charges and ε∞ found by perturbation theory with r²SCAN.", "The optical frequencies at Γ are without the shift of the longitudinal modes.", "The sums over the modes are given whether or not the crystal survives to each temperature, and leave out anharmonicity and thermal expansion.", "An instability between the calculated wavevectors could be missed, as could a weak one to a uniform strain.", "The Debye temperature is that of a Debye spectrum with the same mean frequency, and can lie far from the usual one, which rests on the sound waves.", "Wavevectors q are in the reciprocal axes of the conventional cell.", "The values leave out spin–orbit coupling.", "The remaining notes are on the crystal's structure and ground state.", "Without spin–orbit coupling, a narrow gap in r²SCAN+rVV10 of a compound of Sb, Te, Hg or Tl can be too wide as well as too narrow.", "With spin–orbit coupling a gap in r²SCAN+rVV10 is usually too narrow, so it needn't be nearer the real one than the gap without."], "structure": {"cell": {"a": 8.789, "c": 7.418}, "sites": [["Rb", "4c", 0, 0.5, 0], ["Hg", "2a", 0, 0, 0], ["Sn", "2b", 0, 0, 0.5], ["Te", "8i", 0.1726, 0.1726, 0.2615]], "relaxed_in": "r²SCAN+rVV10", "starting_structure": "a measured one from the Crystallography Open Database"}, "values": {"has_imaginary_modes": false, "highest_frequency_cm-1": 196, "optical_frequencies_at_gamma_cm-1": [29, 29, 53, 59, 59, 62, 63, 63, 77, 78, 94, 94, 100, 100, 103, 104, 112, 130, 177, 177, 189], "highest_longitudinal_frequency_at_gamma_cm-1": 196, "frequencies_at_zone_boundary_cm-1": {"q = (1/2, 1/2, 0)": [24, 28, 30, 36, 42, 43, 59, 64, 66, 72, 72, 74, 80, 85, 90, 100, 100, 104, 107, 110, 131, 177, 182, 190], "q = (1/2, 0, 1/2)": [27, 28, 38, 40, 49, 50, 52, 60, 63, 65, 74, 80, 80, 86, 88, 93, 100, 101, 110, 112, 136, 178, 179, 194], "q = (0, 0, 1)": [28, 28, 31, 46, 46, 55, 64, 64, 67, 76, 79, 79, 79, 84, 84, 98, 99, 99, 102, 110, 131, 182, 182, 192]}, "dispersion_cm-1": {"(ζ, 0, 0)": {"ζ = 0": [0, 0, 0, 29, 29, 53, 59, 59, 62, 63, 65, 77, 78, 94, 96, 100, 103, 104, 112, 112, 130, 177, 182, 189], "ζ = 1/4*": [13, 13, 21, 31, 32, 54, 56, 60, 61, 65, 66, 77, 79, 94, 95, 98, 103, 104, 111, 111, 131, 177, 182, 189], "ζ = 1/2*": [22, 24, 28, 36, 43, 55, 56, 60, 66, 66, 67, 77, 80, 93, 93, 96, 101, 103, 107, 111, 131, 179, 181, 190], "ζ = 3/4*": [26, 28, 29, 42, 45, 56, 62, 63, 68, 70, 73, 78, 81, 87, 90, 98, 98, 100, 104, 110, 131, 181, 181, 191], "ζ = 1": [28, 28, 31, 46, 46, 55, 64, 64, 67, 76, 79, 79, 79, 84, 84, 98, 99, 99, 102, 110, 131, 182, 182, 192]}, "(ζ, ζ, 0)": {"ζ = 0": [0, 0, 0, 29, 29, 53, 59, 59, 62, 63, 65, 77, 78, 94, 96, 100, 103, 104, 112, 112, 130, 177, 182, 189], "ζ = 1/8*": [9, 10, 16, 30, 30, 53, 58, 59, 61, 64, 65, 77, 78, 94, 95, 100, 103, 104, 111, 112, 130, 177, 182, 189], "ζ = 1/4*": [17, 18, 25, 32, 36, 51, 60, 60, 62, 66, 66, 77, 78, 92, 95, 99, 102, 104, 108, 111, 131, 177, 182, 190], "ζ = 3/8*": [23, 25, 29, 34, 42, 46, 59, 63, 64, 68, 70, 76, 78, 91, 91, 100, 100, 104, 107, 111, 131, 177, 182, 190], "ζ = 1/2": [24, 28, 30, 36, 42, 43, 59, 64, 66, 72, 72, 74, 80, 85, 90, 100, 100, 104, 107, 110, 131, 177, 182, 190]}, "(0, 0, ζ)": {"ζ = 0": [0, 0, 0, 29, 29, 53, 59, 59, 62, 63, 63, 78, 78, 94, 94, 100, 100, 103, 104, 130, 131, 177, 177, 196], "ζ = 1/4*": [14, 14, 31, 32, 32, 55, 57, 57, 65, 66, 66, 71, 77, 92, 92, 100, 102, 102, 105, 124, 135, 177, 177, 196], "ζ = 1/2*": [23, 23, 39, 39, 52, 56, 56, 58, 58, 72, 72, 74, 78, 87, 87, 90, 103, 103, 108, 116, 136, 179, 179, 194], "ζ = 3/4*": [27, 27, 38, 45, 45, 58, 61, 61, 70, 71, 78, 78, 80, 85, 85, 89, 100, 100, 108, 110, 133, 181, 181, 193], "ζ = 1": [28, 28, 31, 46, 46, 55, 64, 64, 67, 76, 79, 79, 79, 84, 84, 98, 99, 99, 102, 110, 131, 182, 182, 192]}}, "density_of_states": {"bin_width_cm-1": 10, "percent_of_modes": [0, 1, 9, 6, 7, 8, 12, 9, 7, 11, 10, 4, 0, 4, 0, 0, 0, 6, 2, 4]}, "mean_frequency_cm-1": 86, "mean_frequency_by_element_cm-1": {"Rb": 73, "Hg": 56, "Sn": 130, "Te": 90}, "debye_temperature_of_the_mean_frequency_K": 166, "widest_gap_cm-1": 41, "branch_groups": [{"branches": 21, "range_cm-1": [0, 136], "kinetic_energy_percent": {"Te": 51, "Rb": 29, "Hg": 14}}, {"branches": 2, "range_cm-1": [177, 182], "kinetic_energy_percent": {"Sn": 57, "Te": 42}}, {"branches": 1, "range_cm-1": [189, 196], "kinetic_energy_percent": {"Sn": 62, "Te": 36}}], "zero_point_energy_meV_per_atom": 16.1, "vibrational_free_energy_meV_per_atom": {"50 K": 14, "100 K": 4, "200 K": -31, "298 K": -78, "600 K": -267, "1000 K": -578}, "vibrational_entropy_J_per_K_mol_atoms": {"50 K": 12.0, "100 K": 25.1, "200 K": 41.0, "298 K": 50.7, "600 K": 68.0, "1000 K": 80.7}, "isochoric_heat_capacity_J_per_K_mol_atoms": {"50 K": 15.6, "100 K": 21.5, "200 K": 24.0, "298 K": 24.5, "600 K": 24.8, "1000 K": 24.9}, "isochoric_specific_heat_at_298_K_J_per_g_K": 0.196, "mean_on_site_force_constant_N_per_m": {"Rb": 29, "Hg": 52, "Sn": 148, "Te": 74}, "rms_displacement_along_one_axis_at_298_K_Å": {"Rb": 0.154, "Hg": 0.175, "Sn": 0.127, "Te": 0.134}, "rms_displacement_along_one_axis_at_0_K_Å": {"Rb": 0.055, "Hg": 0.047, "Sn": 0.042, "Te": 0.044}, "rms_displacement_by_axis_at_298_K_Å": {"Rb": {"c": 0.141, "perpendicular to c": 0.161}, "Hg": {"c": 0.123, "perpendicular to c": 0.196}, "Sn": {"c": 0.115, "perpendicular to c": 0.132}, "Te": {"c": 0.139, "perpendicular to c": 0.132}}}, "ground_state": {"method": "r²SCAN+rVV10", "program": "dft", "energy_above_hull_meV_per_atom": 0, "magnetic_order": "none"}, "notes_on_the_results": {"notes": ["For the interpolation, each force constant, apart from the dipoles' part, which is summed by Ewald's method, is shared among its pair's periodic images, with weights that fall as the seventh power of their distance, and the shares are then adjusted to meet Born and Huang's conditions of rotational invariance and zero stress. That leaves the modes at the superlattice's own wavevectors as they were calculated.", "The zone's boundary is listed only where a wave doubles the cell. The softest mode there has 53% of its kinetic energy on Te, 27% on Hg and 14% on Sn, and moves the atoms mostly along c.", "The dispersion's lines are in the reciprocal axes of the conventional cell, and run from Γ up to the wave that doubles the primitive cell. A point with * is interpolated, which is least sure for the lowest branches, and can make a real mode imaginary, or an imaginary one real. At ζ = 0 the longitudinal modes have their shift for that direction."]}, "run_times": {"this_property": ["r²SCAN+rVV10 single point (8 atoms, 128 k-points): 20 s on 4 vCPUs (AMD EPYC).", "r²SCAN+rVV10 single point, 35 runs: from 13 s (8 atoms, 128 k-points) to 39 s (16 atoms, 64 k-points) on 16 vCPUs (AMD EPYC), summing to 13 min.", "r²SCAN DFPT permittivity and Born charges with their ground state (8 atoms, 5×5×5 k-mesh, further k-points of its own for the field's response): 29 s on 16 vCPUs (AMD EPYC).", "phonopy, phonon spectrum and thermal properties from given force constants (8 atoms): 3 s on 4 vCPUs (AMD EPYC).", "phonopy, phonon spectrum and thermal properties from given force constants (8 atoms): 4 s on 1 vCPU (Intel Xeon).", "phonopy, phonon density of states from given force constants (8 atoms): 1 s on 1 vCPU (Intel Xeon).", "phonopy, phonon dispersion from given force constants (8 atoms): 1 s on 1 vCPU (Intel Xeon).", "Together these used 3.7 vCPU-hours."]}}